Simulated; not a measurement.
{"formula": "CuInO(PO4)", "space_group": "Pnma", "property": "electronic permittivity and Born charges", "method": {"name": "HSE06 perturbation theory, with the ions held, on the structure from r²SCAN, in its magnetic order and averaged over that order's domains", "program": "dft", "known_error": "In our tests of HSE06 on 15 magnetic insulators, beside four in which it gave no value or didn't finish, the electronic permittivity was typically 6% from the measured one, and no crystal's mean error was much over 10%, except in two compounds of Eu, whose values were 20 and 51% too high."}, "notes": ["The indices and the reflectance, at normal incidence, hold well below the gap and above the vibrations, and the polarisability is by Clausius and Mossotti's relation. A single permittivity is a mean over directions, and the single index and the reflectance follow from the mean electronic permittivity. The principal indices are listed lowest first, and the birefringence is their spread.", "Tensors have x along a and y in the plane of a and b, and a Born tensor is that of the atom at its site's listed position, with a row for each direction of the field. An element's sites are numbered in the structure's order.", "The structure's stability wasn't tested in HSE06.", "The remaining notes are on the crystal's structure and ground state.", "r²SCAN can choose the wrong magnetic order, or give one to a crystal that really has none."], "caution": "The crystal's structure or ground state is in some doubt; see the notes after the results.", "values": {"electronic_permittivity": 3.3, "refractive_index": 1.82, "principal_refractive_indices": [1.776, 1.83, 1.846], "birefringence": 0.07, "reflectance_below_the_gap": 0.084, "electronic_polarisability_Å3_per_formula_unit": 9.83, "electronic_permittivity_tensor": [[3.15, 0, 0], [0, 3.41, 0], [0, 0, 3.35]], "born_charges_e": [{"site": "Cu", "mean": 2.04, "tensor": [[1.61, -0.2, 0.24], [-0.31, 2.34, 0.27], [0.29, 0.15, 2.17]]}, {"site": "In", "mean": 3.47, "tensor": [[3.61, 0, -0.05], [0, 3.26, 0], [0.21, 0, 3.54]]}, {"site": "P", "mean": 3.88, "tensor": [[3.63, 0, -0.23], [0, 4.01, 0], [0.33, 0, 3.99]]}, {"site": "O1", "mean": -1.76, "tensor": [[-2.17, 0, 0.69], [0, -1.12, 0], [0.94, 0, -2.0]]}, {"site": "O2", "mean": -1.95, "tensor": [[-2.28, 0, 0.82], [0, -1.31, 0], [0.87, 0, -2.26]]}, {"site": "O3", "mean": -1.87, "tensor": [[-2.09, 0, -0.16], [0, -2.0, 0], [-0.17, 0, -1.52]]}, {"site": "O4", "mean": -1.9, "tensor": [[-1.16, 0.05, -0.25], [0.16, -2.59, -0.72], [-0.17, -0.77, -1.96]]}]}, "structure": {"cell": {"a": 7.84, "b": 6.645, "c": 7.277}, "sites": [["Cu", "4a", 0, 0, 0], ["In", "4c", 0.1774, 0.25, 0.2874], ["P", "4c", 0.3951, 0.25, 0.8583], ["O", "4c", 0.0681, 0.25, 0.5489], ["O", "4c", 0.2457, 0.25, 0.9925], ["O", "4c", 0.4319, 0.25, 0.3762], ["O", "8d", 0.1215, 0.563, 0.2308]], "relaxed_in": "r²SCAN", "starting_structure": "a measured one from the Crystallography Open Database"}, "ground_state": {"method": "r²SCAN", "program": "dft", "energy_above_hull_meV_per_atom": 15, "magnetic_order": "antiferromagnetic"}, "notes_on_the_results": {"notes": ["The remaining notes are on the crystal's structure and ground state.", "Without a U, the gap in r²SCAN of a compound with moments on an open d shell can be several times too narrow."]}, "run_times": {"this_property": ["HSE06 single point (64 atoms, 8 k-points, spin-polarised): 2.1 min on 16 vCPUs (AMD EPYC).", "HSE06 DFPT permittivity and Born charges with their ground state (64 atoms, 8 k-points, further k-points of its own for the field's response, spin-polarised): 18 min on 32 vCPUs (AMD EPYC).", "Together these used 10 vCPU-hours."]}}